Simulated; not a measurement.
{"formula": "Ag2SeO3", "space_group": "P2_1/c", "property": "point defect", "of": {"defect": "interstitial O"}, "method": {"name": "r²SCAN supercell at one k-point, searched from several starting structures in PBEsol, corrected for its size, and set against HSE06's band edges", "program": "VASP 6.6.1, with our DFT code for the band edges and the permittivity, and pydefect 0.10.1 for the correction", "known_error": "This sort of defect wasn't checked systematically, but donors' levels deeper than 0.1 eV were 0.4 eV from measured ones on average, and anion vacancies' 0.6 eV; formation energies were 0.5 eV off for Schottky and Frenkel pairs, nearly all in halides, and a like calculation of neutral oxygen vacancies was 0.8 eV off."}, "notes": ["Charges from 0 to −2 were calculated, in a supercell of 96 atoms whose images lie 11.9 Å apart. There, at one mean-value k-point, away from Γ, VASP relaxed ten defect structures with PBEsol, and then, with r²SCAN, the best at each charge that the defect held. A relaxation stops, often at its first step in the second functional, once it is predicted to gain under 4 meV more in the first or 8 meV in the second, and that gain is counted. One that runs out of steps may have up to 50 meV left. The size correction (after Kumagai and Oba) uses a static permittivity of 8.4 to 11.7 by axis.", "The remaining notes are on the crystal's structure and ground state.", "r²SCAN puts Cu's and Ag's filled d levels too high, so such a compound's gap is typically 0.8 to 1.5 eV too narrow, and can close."], "caution": "Some of these results are doubtful; see the notes after them.", "structure": {"cell": {"a": 4.821, "b": 10.358, "c": 6.986, "beta": 89.7}, "sites": [["Ag", "4e", 0.2293, 0.0848, 0.1271], ["Ag", "4e", 0.2217, 0.7492, 0.0965], ["Se", "4e", 0.2515, 0.0924, 0.6578], ["O", "4e", 0.1034, 0.6064, 0.8557], ["O", "4e", 0.2739, 0.5347, 0.313], ["O", "4e", 0.3124, 0.2186, 0.812]], "relaxed_in": "r²SCAN", "starting_structure": "a calculated one from the Materials Project"}, "values": {"host_band_gap_eV": 3.35, "stable_charges": [0, -2], "further_charges_may_be_stable": true, "transition_levels": [{"charges": "0/-2", "above_valence_band_eV": 2.47, "below_conduction_band_eV": 0.88}], "formation_energy_with_fermi_level_at_valence_band_top_eV": {"0": 1.27, "-1": 3.98, "-2": 6.21}, "formation_energy_with_fermi_level_in_mid_gap_eV": 1.27, "growth_for_these_energies": {"chemical_potentials_from_elements_at_0_K_eV": {"O": -0.99}, "in_equilibrium_with": ["solid Ag₂Se from the Materials Project"]}}, "ground_state": {"method": "r²SCAN", "program": "our DFT code", "energy_above_hull_meV_per_atom": 0, "magnetic_order": "none"}, "notes_on_the_results": {"notes": ["Aligned by the mean electrostatic potential, HSE06's valence-band top lies 0.82 eV below r²SCAN's, and its conduction-band bottom 0.35 eV above r²SCAN's, whose gap is 2.18 eV with the supercell's settings. Unless it is said below, a deep level stays put while those edges move, so its depth changes by that edge's shift.", "The level (0/−2) takes more than one electron at once (negative U), and there the charge −1 lies 0.24 eV higher.", "At a charge of −2, it has 1 Se at 1.67 Å and 1 Ag at 2.25 Å, and one O atom has moved 1.3 Å away from it. At a charge of 0, it has 1 Se at 1.62 Å.", "By these energies the crystal can't form from O₂ at 1000 K and 1 bar (−1.10 eV for O), so the growth that needs the least of that gas is taken, whether or not it is the best. From its element at 0 K, whatever else that would form, it costs 0.99 eV less.", "At a charge of −2 the defect can capture a hole from the valence-band top, which frees 2.23 eV. Its luminescence isn't settled, since with the atoms held the charge of −1 didn't stay on the defect, so these numbers are only for information. The atoms then move, by 15.2 amu^½ Å in mass-weighted distance, and give 0.87 eV to phonons, so the emission peaks at 1.36 eV. Of that relaxation, 0.07 eV is the correction for the cell's size, mostly for the ions' polarisation beyond it. The motion and its forces are only those within the cell. By the forces that set off that motion, the phonons' mean energy is 17 meV, and so the Huang–Rhys factor is 52. That makes the band 0.28 eV wide at half its height in the cold, and 0.51 eV at 300 K. The two states' parabolas cross 0.53 eV up, which is the classical barrier to capture without light. Any error in HSE06's gap passes into these energies. This capture is at the level (−1/−2), 2.23 eV above the valence-band top and 1.12 eV below the conduction-band bottom. That isn't among the levels above, since the state at a charge of −1 misses being stable by 0.24 eV where it comes nearest. In that state, with one unpaired electron and 71% of the atoms' spin on one O and one Ag, it has 1 Se at 1.67 Å and 1 Ag at 2.27 Å, and one O atom has moved 1.0 Å away from it.", "At a charge of −2 at least one starting structure didn't settle, or rearranged the whole cell, and is left out. No run was made at a positive charge, since the search stops where PBEsol shows no level of the defect's own for more holes, so such a state isn't ruled out.", "With the Fermi level less than 0.25 eV below the conduction-band bottom its energy is below zero, so it would form until it had pushed the Fermi level back.", "Each charge's spin was chosen at a k-point that splits degenerate levels, and in PBEsol unless another came close there, so a higher one may be the true one. Only its likeliest places were calculated, so a lower one may have been missed. Only the nearest neighbours are listed, so longer bonds may be left out. HSE06 often makes so wide a gap too narrow, by a few tenths of an eV or, in the widest, by over 2 eV, so levels may lie further from one edge or both than is given, and one just inside the true gap may be missed. The edges' error also passes into the formation energies of charged states, and of those with a shallow or localised carrier."]}, "run_times": {"this_property": ["Our DFT code, r²SCAN single point (24 atoms, 36 k-points): 17 s on 4 vCPUs (AMD EPYC).", "Our DFT code, HSE06 single point with band energies (24 atoms, 45 k-points, bands at 3 k-points): 5.8 min on 16 vCPUs (AMD EPYC).", "Our DFT code, r²SCAN single point with band energies (24 atoms, 72 k-points, bands at 4 k-points): 13 s on 16 vCPUs (AMD EPYC).", "Our DFT code, r²SCAN DFPT Γ-point phonons, permittivity and Born charges with their ground state (24 atoms, 48 k-points, further k-points of its own for the field's response): 2.4 min on 16 vCPUs (AMD EPYC).", "pydefect, finite-size charge corrections, 15 runs: 2 to 6 s each on 4 vCPUs (AMD EPYC), summing to 49 s.", "Its runs, timed or not, include those on the perfect crystal, and any on an element, but not those behind its hull of competing phases."]}}